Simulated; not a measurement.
{"formula": "InAs", "space_group": "F-43m", "property": "Raman spectrum", "method": {"name": "harmonic modes at Γ, from force constants by displacements in r²SCAN+rVV10, and Born charges and Raman tensors by perturbation theory in r²SCAN, with Placzek's formula for a powder's areas at 532 nm and 300 K, off resonance", "program": "The DFT code, with our own scripts for the modes, their symmetries and their areas", "known_error": "In our tests on 40 insulators, half of 110 measured Raman lines were met within 1.4%, and nine in ten within 7%."}, "notes": ["Stability away from Γ wasn't calculated."], "caution": "Some of these results are doubtful; see the notes after them.", "structure": {"cell": {"a": 6.083}, "sites": [["In", "4a", 0, 0, 0], ["As", "4c", 0.25, 0.25, 0.25]], "relaxed_in": "r²SCAN+rVV10", "starting_structure": "a measured one from the Crystallography Open Database"}, "values": {"lines_allowed_by_symmetry": 1, "strongest_line_cm-1": 214, "strongest_line_percent_of_area": null, "strongest_line_efficiency_1e-9_per_cm_per_sr": null, "total_efficiency_1e-9_per_cm_per_sr": null, "lines": [{"frequency_cm-1": 214, "symmetry": "T2", "area_percent_of_strongest": null, "kinetic_energy_and_motion": "As 61%, In 39%"}], "optical_modes_by_where_symmetry_allows_them": {"Raman and infrared": "T2"}, "mean_electronic_permittivity": null}, "measured": ["The measured highest Raman-active phonon that isn't an LO mode is 217 cm⁻¹, at room temperature, by Raman scattering (Liu et al., arXiv:1704.04770, 2017).", "A measured frequency includes anharmonicity, which a harmonic one leaves out, and a mode that the measurement doesn't see can lie higher."], "ground_state": {"method": "r²SCAN+rVV10", "program": "dft", "energy_above_hull_meV_per_atom": 0, "magnetic_order": "none"}, "notes_on_the_results": {"notes": ["In r²SCAN+rVV10 the crystal has almost no gap, so any laser would be in resonance.", "In r²SCAN+rVV10 the least direct gap is only 0.13 eV, which is too small for us to rely on the response to a field.", "In r²SCAN+rVV10 the least direct gap is only 0.13 eV, which is too small for us to rely on a response of third order. So the lines' areas, the permittivity and any longitudinal frequency are unsettled, and nothing that rests on them counts as a value.", "This crystal's measured lines, matched by symmetry and order, are from Liu et al. (arXiv:1704.04770; at 300 K).", "By the unsettled areas, the line of largest area, at 214 cm⁻¹ and of symmetry T2, has an efficiency of 145738 × 10⁻⁹ per cm and steradian.", "With a least direct gap of only 0.13 eV in r²SCAN+rVV10, the Raman strengths are rough, and in our test a gap of 1.2 eV gave ZnO the wrong strongest line. They grow fast as a gap narrows, so any error in the gap shows in them, and a laser of 2.33 eV that is near the real gap, or above it, gives other strengths, by resonance.", "Polar modes are given at their transverse frequencies, with only the Raman area that is scattered near those. Their longitudinal and oblique waves scatter at other frequencies, up to 235 cm⁻¹, and are left out of the lines, the total and the shares.", "The remaining notes are on the crystal's structure and ground state.", "In r²SCAN+rVV10, a gap as narrow as this crystal's is often half the real one, or less."]}, "run_times": {"this_property": ["r²SCAN+rVV10 finite-difference Γ-point phonons with their ground state (2 atoms, 9×9×9 k-mesh): 21 s on 4 vCPUs (Intel Xeon).", "r²SCAN DFPT permittivity and Born charges with their ground state (2 atoms, 9×9×9 k-mesh, 12×12×12 k-mesh for the field's response in a reduced basis): 43 s on 4 vCPUs (Intel Xeon).", "r²SCAN DFPT Raman tensors and χ⁽²⁾ with their ground state (2 atoms, 6×6×6 k-mesh, 10×10×10 k-mesh for the field's response in a reduced basis): 67 s on 16 vCPUs (Intel Xeon).", "Together these used 22 vCPU-minutes."]}}